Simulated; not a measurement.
{"formula": "YAuOS", "space_group": "P222_1", "property": "elastic stiffness", "method": {"name": "r²SCAN, from the stresses under strains of about 1% with the atoms relaxed, at 0 K", "program": "dft", "known_error": "In our tests of r²SCAN on semiconductors and insulators without moments, the bulk modulus was typically 6% from the measured one (167 crystals), and the shear modulus 4%, mostly too high (57)."}, "notes": ["The constants are the independent ones, in Voigt's notation, with x along a and y in the plane of a and b.", "The first three moduli are a polycrystal's, as Hill's means of Reuss's and Voigt's bounds, and they give the sound speeds and the Debye temperature. The hydrostatic bulk modulus is a single crystal's, in the limit of zero pressure. The minimum conductivity is Cahill's estimate of what vibrations alone would carry in the same solid fully disordered, at high temperature, and isn't the crystal's.", "An elastically stable crystal can still have unstable vibrations.", "The values leave out spin–orbit coupling.", "The remaining notes are on the crystal's structure and ground state.", "In our tests on compounds of Rh, Ir, Pd, Pt or Au with oxygen or a halogen, the gap in r²SCAN was typically 30 to 50% narrower than HSE06's, which may itself be too wide."], "caution": "Some of these results are doubtful; see the notes after them.", "structure": {"cell": {"a": 5.63, "b": 10.704, "c": 5.626}, "sites": [["Y", "2c", 0, 0.401, 0.25], ["Y", "2d", 0.5, 0.599, 0.25], ["Au", "2a", 0.6845, 0, 0], ["Au", "2c", 0, 0.7796, 0.25], ["O", "2b", 0.2518, 0.5, 0], ["O", "2b", 0.7519, 0.5, 0], ["S", "4e", 0.2941, 0.2134, 0.4627]], "relaxed_in": "r²SCAN", "starting_structure": "a calculated one from the Open Quantum Materials Database"}, "values": {"bulk_modulus_GPa": 70.4, "shear_modulus_GPa": 17.9, "young_modulus_GPa": 49.5, "poisson_ratio": 0.38, "elastically_stable": true, "elastic_constants_GPa": {"C11": 111, "C12": 43.1, "C13": 35.2, "C22": 191, "C23": 42.9, "C33": 111, "C44": 3.3, "C55": 41.8, "C66": 2.8}, "density_g_per_cm3": 6.54, "hydrostatic_bulk_modulus_GPa": 68.0, "bulk_modulus_bounds_GPa": [68.0, 72.8], "shear_modulus_bounds_GPa": [6.8, 29.0], "universal_anisotropy_index": 16, "bulk_over_shear_modulus": 3.93, "young_moduli_along_x_y_z_GPa": [94.7, 165, 94.6], "linear_compressibilities_along_x_y_z_per_TPa": [6.11, 2.48, 6.13], "longitudinal_sound_speed_km_per_s": 3.8, "transverse_sound_speed_km_per_s": 1.65, "mean_sound_speed_km_per_s": 1.87, "debye_temperature_K": 201, "minimum_lattice_thermal_conductivity_W_per_m_K": 0.52}, "ground_state": {"method": "r²SCAN", "program": "dft", "energy_above_hull_meV_per_atom": 84, "magnetic_order": "none"}, "notes_on_the_results": {"notes": ["The crystal is so anisotropic that its polycrystal's shear modulus, and what follows from that, is only a rough guide.", "The remaining notes are on the crystal's structure and ground state.", "The crystal's relaxation began in space group P2_1 with 16 atoms in the primitive cell, and ended within 0.03 Å of the higher symmetry of space group P222_1."]}, "run_times": {"this_property": ["r²SCAN relaxation in a fixed cell for the elastic constants, 9 runs (16 atoms, 60 k-points): from 16 s (3 steps) to 36 s (5 steps) on 16 vCPUs (AMD EPYC), summing to 4.0 min."]}}